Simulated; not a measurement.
{"formula": "BaAgAuSnSe4", "space_group": "C2", "property": "large polarons", "method": {"name": "r²SCAN+rVV10, by Fröhlich's model and Feynman's solution of it, from the band masses, the Born charges and the vibrations at Γ, with the response to a field in r²SCAN", "program": "dft", "known_error": "In our tests on six simple semiconductors and halides, the electrons' coupling lay within 20% of the value that follows from measurements in five (listed by Devreese, arXiv:cond-mat/0004497) and was half of it in CuCl (whose measured phonon we took from memory), and holes, edges of d or f bands and compounds of Pb, Bi or Po weren't tested."}, "notes": ["Spin–orbit coupling is left out. Where an edge is made of the levels of Au or Sn or Se, other than s levels, it can change that carrier's mass severalfold, and the other values change with the mass.", "Masses are in electron masses, at the polar phonons' energy from each band edge, and α is the Fröhlich coupling. The model leaves out short-range forces, which can trap a carrier whatever its α.", "Here k is in the reciprocal vectors of the cell that is given.", "The remaining notes are on the crystal's structure and ground state.", "r²SCAN+rVV10 puts Cu's and Ag's filled d levels too high, so such a compound's gap is typically 0.6 to 1.1 eV too narrow, and can close."], "caution": "Some of these results are doubtful; see the notes after them.", "values": {"electron_frohlich_coupling": null, "electron_polaron_binding_meV": null, "electron_polaron_mass_m_e": null, "hole_frohlich_coupling": null, "hole_polaron_binding_meV": null, "hole_polaron_mass_m_e": null, "mean_longitudinal_polar_phonon_meV": null}, "structure": {"cell": {"a": 10.157, "b": 8.412, "c": 7.007, "beta": 130.7}, "sites": [["Ag", "2a", 0, 0, 0], ["Ba", "2b", 0, 0.3293, 0.5], ["Au", "2a", 0, 0.6582, 0], ["Sn", "2b", 0, 0.8307, 0.5], ["Se", "4c", 0.189, 0.6562, 0.896], ["Se", "4c", 0.1906, 0.0087, 0.4785]], "relaxed_in": "r²SCAN+rVV10", "starting_structure": "a calculated one from the Open Quantum Materials Database"}, "ground_state": {"method": "r²SCAN+rVV10", "program": "dft", "energy_above_hull_meV_per_atom": 13, "magnetic_order": "none"}, "notes_on_the_results": {"notes": ["A polar vibration is so soft that the coupling depends on small errors in the forces. The lowest polar one lies at 32 cm⁻¹, and its kinetic energy is 36% Ba, 30% Se, 20% Au and 10% Ag. Adding (2.5 meV)² to the square of each vibration's energy changes the coupling by more than our limit of 8%.", "ε∞ is 7.37 and ε₀ is 12.4, and 1/ε∞ − 1/ε₀, as a mean over directions, is 0.0550. The longitudinal polar modes that screen most lie between 5 and 30 meV. One mean stands for them only roughly. Of all this, only ε∞ counts as a value.", "Electrons, at Γ: the conductivity mass is 0.32, and α uses ⟨√m⟩² = 0.33. Summed over the polar modes, α is 1.02, and with a mean phonon of 14 meV the length √(ħ/2mω) is 28.2 Å. The polaron is bound by 15.0 meV, and its mass is 0.39. Another valley at the zone-boundary point k = (0, 1, 0), 0.07 eV further from the gap, is left out. None of these numbers for the electrons counts as a value, since they rest on that soft vibration.", "Holes, at the zone-boundary point k = (0, 1, 0): the conductivity mass is 0.37, and α uses ⟨√m⟩² = 0.40. Summed over the polar modes, α is 1.09, and with a mean phonon of 15 meV the length √(ħ/2mω) is 25.7 Å. The polaron is bound by 16.1 meV, and its mass is 0.46. With the band's anisotropy, the coupling is taken to add to the polaron's mass as α = 1.26 would in a round band. By direction and band, the masses run from about 0.21 to 0.69 or more, so one mass stands for them only roughly. None of these numbers for the holes counts as a value, since they rest on that soft vibration.", "With so narrow a calculated gap, ε∞ and a light band's mass can be far off, and the polarons' values with them."]}, "run_times": {"this_property": ["r²SCAN+rVV10 finite-difference Γ-point phonons with their ground state (8 atoms, 180 k-points): 3.0 min on 16 vCPUs (AMD EPYC).", "r²SCAN DFPT permittivity and Born charges with their ground state (8 atoms, 180 k-points, further k-points of its own for the field's response): 2.0 min on 16 vCPUs (AMD EPYC).", "r²SCAN+rVV10 single point with band energies, 2 runs (8 atoms, 100 k-points, bands at 105 k-points): 17 to 19 s each on 16 vCPUs (AMD EPYC).", "r²SCAN+rVV10 single point with band energies, 2 runs (8 atoms, 100 k-points, bands at 5 k-points): 18 to 21 s each on 4 vCPUs (AMD EPYC).", "Together these used 92 vCPU-minutes."]}}